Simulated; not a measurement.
{"material": "amorphous SiO₂/largely crystalline HfO₂ with an oxide layer of Ce, at 10.9×10¹⁴ cations/cm²", "family": "thinner and thicker dipole layers between amorphous silica and largely crystalline hafnia", "design": {"dopant": "Ce", "codopant": null, "share": 50, "cations": 12}, "added_cations_1e14_per_cm2": {"Ce": 10.88}, "method": "Learned potentials made this structure. NEP89 quenched the two films, and PET-MAD relaxed them, and then, with every mass set to 25 u, melted the middle of the stack at 5000 K, held it at 3200 K for 4.5 ps, cooled it to 1400 K in 9 ps and then to 100 K, and relaxed it. r²SCAN at 500 eV (PAW, Γ point, dipole correction) then relaxed it for up to 12 steps, towards 0.12 eV/Å. Atoms tagged 0 stayed where the potentials put them, and those tagged 2 moved as one body. The undoped stacks' and crystalline oxides' values were calculated beforehand in the DFT code, with the same PAW files. A threshold shift is the vacuum step of a blank, which is the same stack with a layer of HfO₂, less this stack's. The blank's layer has as many cations as this one. What HSE06 adds to the blank is taken from a blank with eight. No cell was tested for whether bonds still join the silica to the hafnia.", "check_against_measurements": "At this dose the method failed its check. With La, Al and Y, mean shifts from the blank were 0.37 V off, where predicting no shift gives 0.29, though the three came out in the measured order. From the stack with no layer, which wasn't the check's zero, they were 0.20 V off. The measured values were interpolated or scaled from other doses, and the other elements and quantities are unchecked at this one. No measured shift was compared for Ce.", "limits": "There is no silicon channel, gate metal or fixed charge, and the layer was put at the interface by hand. The potentials have no explicit long-range electrostatics. PET-MAD's energies favour large dipoles more than r²SCAN's do, so it probably exaggerates differences between layers. The slab's free faces can set its gap. The melt's height is fixed by an assumed volume for each oxide, which the added thickness mostly repeats.", "note": "This is one small glass. Its step scatters from glass to glass by 0.6 to 1.2 V, depending on the layer, so only the mean of many is a prediction. A state's shares are as the DFT code divides it among the atoms, and another division would give other shares.", "zero_of_the_shifts": "The blank only adds HfO₂ to HfO₂, which should shift nothing, yet its vacuum step lies 0.41 ± 0.05 V from that of the stack with no layer, for an unknown cause. So the zero of these shifts is unsure by about that much, and those from the blank were mostly more negative than the measured ones.", "threshold_shift_of_all_cells_V": {"mean": -0.742, "standard_error": 0.063, "cells": 125, "mean_from_the_stack_with_no_layer": -0.341}, "r2SCAN": {"vacuum_step_hafnia_less_silica_eV": -2.256, "slab_gap_eV": 0.244, "highest_filled_state_shares": {"O": 0.93, "Si": 0.05, "Hf": 0.0, "Ce": 0.02}, "lowest_empty_state_shares": {"O": 0.04, "Si": 0.0, "Hf": 0.0, "Ce": 0.96}, "threshold_shift_V": 0.232, "largest_force_left_eV_per_angstrom": 0.106, "dopants": {"Ce": {"effective_coordination_number": 5.12, "oxygen_bond_angstrom": 2.244, "share_of_its_oxygens_on_Si": 0.46, "share_of_its_oxygens_on_Hf": 0.56}}, "Si_O_Si_bridges": 36, "oxygens_on_one_Si": 25, "O_O_bonds": 0}, "structure_from_the_learned_potentials": {"cell_angstrom": [10.5, 10.5, 31.0], "elements": "O Si Si Si O O O Si O O O O O O O Si O O Si Si O O Si O O Si O O Si O Si O Si O Si O O O Si O O O O O Si Si O O O Si O O O O Si O O Si O O O O O Si O Si O Si Si Si O O O O O Hf O Hf O O Hf Hf Hf Hf Hf O O O Hf O O O O Hf O Hf O O O O O O O O O O O O O Hf O Hf Hf O Hf Hf O O O O Hf Hf O O O Hf O O Hf O Hf Hf Hf O O O Hf O O O O Hf O O O O O Ce O O O O O Ce O Ce Ce O Ce O O Ce O O O O O O Ce O Ce O Ce O O O O Ce Ce Ce", "tags": "111010100110101011000100100011101000011111101111011010101000010100111010111121111111212121222221221212221222122122211111211122211122221122122121111111111111111111111111111111111111", "positions_angstrom": [[10.351, 9.43, 12.721], [7.498, 9.066, 10.277], [3.209, 4.14, 12.679], [6.634, 8.382, 7.399], [3.311, 0.374, 14.381], [3.826, 2.789, 8.714], [8.817, 0.531, 15.961], [9.465, 2.589, 8.167], [0.504, 2.255, 7.703], [8.142, 0.024, 10.393], [1.837, 4.837, 12.111], [0.215, 10.23, 7.661], [8.634, 7.922, 10.283], [9.564, 5.928, 5.98], [6.538, 8.818, 11.537], [0.152, 10.073, 6.025], [0.329, 6.491, 10.708], [2.759, 2.554, 12.966], [8.408, 1.641, 5.73], [4.251, 2.934, 7.175], [5.741, 6.997, 7.401], [4.701, 0.195, 11.633], [5.97, 5.375, 7.322], [7.142, 5.053, 6.258], [7.321, 2.454, 14.535], [5.689, 0.572, 5.992], [8.088, 7.968, 6.856], [10.138, 7.206, 8.29], [0.691, 10.3, 11.286], [7.944, 3.891, 16.584], [0.477, 4.936, 11.185], [8.391, 1.663, 7.365], [8.717, 1.428, 10.889], [6.766, 9.087, 8.841], [2.854, 0.858, 6.038], [1.548, 0.157, 5.366], [4.211, 0.313, 5.322], [1.429, 0.781, 9.874], [10.175, 7.676, 9.851], [1.394, 2.025, 17.663], [1.777, 4.054, 16.107], [9.995, 8.523, 15.261], [5.855, 2.06, 10.157], [4.683, 4.481, 6.875], [10.312, 8.155, 13.695], [2.168, 1.094, 13.518], [6.346, 10.34, 13.788], [8.82, 2.426, 9.644], [3.076, 2.492, 6.113], [8.136, 3.73, 14.992], [0.389, 3.818, 10.133], [6.43, 4.784, 8.758], [0.498, 9.026, 10.264], [9.149, 4.119, 7.771], [1.534, 5.67, 19.634], [2.651, 0.53, 7.648], [4.408, 3.896, 11.622], [9.586, 7.378, 6.757], [9.504, 0.503, 5.332], [8.792, 3.213, 5.331], [6.974, 1.133, 5.142], [3.339, 5.101, 13.993], [6.045, 9.573, 6.486], [5.564, 9.658, 12.539], [5.433, 1.809, 7.029], [8.686, 4.574, 6.277], [10.127, 1.035, 11.58], [5.367, 6.062, 17.186], [8.499, 5.768, 12.849], [1.196, 0.878, 8.282], [0.724, 1.258, 14.196], [10.424, 8.464, 5.859], [6.852, 2.428, 20.251], [10.109, 5.968, 16.405], [10.302, 2.522, 20.237], [10.055, 8.876, 21.668], [10.206, 1.239, 24.043], [3.369, 3.673, 21.606], [5.15, 10.219, 21.604], [4.916, 7.764, 22.213], [3.115, 8.465, 17.99], [10.151, 3.847, 21.7], [3.049, 3.354, 17.536], [6.832, 9.082, 21.651], [6.706, 5.018, 25.432], [1.529, 3.055, 22.187], [4.958, 8.97, 25.796], [6.543, 7.655, 20.222], [4.958, 7.602, 24.326], [7.233, 10.262, 19.759], [3.202, 3.767, 23.846], [6.706, 6.486, 24.037], [10.21, 3.767, 23.849], [10.206, 5.016, 25.435], [3.204, 1.238, 24.041], [8.677, 1.233, 20.543], [4.953, 3.72, 25.796], [1.459, 8.966, 25.798], [1.454, 4.416, 18.617], [10.205, 6.486, 24.041], [10.319, 10.414, 20.381], [1.458, 3.72, 25.808], [1.455, 0.909, 25.858], [8.456, 0.913, 25.857], [8.447, 10.273, 21.999], [8.452, 6.164, 25.855], [6.713, 3.765, 23.849], [4.957, 0.911, 25.85], [0.336, 5.485, 20.721], [4.957, 2.352, 24.325], [6.714, 9.015, 23.843], [0.246, 7.784, 17.132], [1.455, 7.601, 24.323], [1.455, 6.163, 25.856], [8.457, 7.603, 24.324], [7.881, 10.396, 17.668], [4.02, 9.023, 16.248], [3.556, 2.773, 19.611], [8.809, 4.42, 18.896], [2.679, 0.39, 21.049], [10.206, 10.263, 25.429], [3.268, 9.15, 21.776], [4.908, 5.046, 21.948], [8.494, 2.534, 22.198], [3.208, 6.487, 24.041], [6.708, 10.266, 25.428], [10.208, 9.016, 23.842], [8.8, 1.59, 18.422], [6.639, 3.895, 21.717], [8.408, 7.725, 22.204], [1.455, 2.354, 24.332], [8.458, 2.356, 24.33], [3.205, 10.263, 25.428], [8.461, 3.721, 25.807], [4.004, 2.071, 16.462], [8.35, 4.996, 21.672], [3.205, 5.015, 25.433], [6.71, 1.237, 24.038], [1.45, 8.209, 22.156], [4.958, 6.163, 25.858], [8.46, 8.97, 25.799], [4.826, 6.555, 20.495], [3.205, 9.015, 23.841], [6.286, 5.007, 19.918], [1.491, 6.997, 18.729], [9.753, 7.855, 19.99], [7.431, 5.564, 11.706], [3.79, 1.717, 10.526], [6.705, 9.252, 16.394], [4.832, 4.52, 17.362], [3.519, 8.169, 20.08], [4.498, 6.868, 18.29], [4.939, 2.507, 22.125], [5.028, 0.427, 15.665], [2.944, 5.446, 20.462], [7.704, 7.514, 15.863], [5.015, 0.931, 19.847], [6.232, 1.187, 17.697], [0.917, 5.11, 14.634], [8.904, 7.28, 13.365], [3.704, 10.39, 18.561], [8.352, 6.387, 19.909], [1.287, 9.413, 17.921], [2.126, 7.332, 16.267], [8.822, 8.438, 17.587], [1.131, 7.206, 13.694], [6.963, 6.192, 17.558], [9.896, 4.964, 12.543], [10.161, 3.458, 17.542], [4.59, 8.484, 13.179], [9.068, 1.058, 14.041], [5.365, 6.656, 15.682], [6.797, 3.464, 18.255], [2.039, 0.166, 12.15], [7.88, 5.188, 14.286], [7.944, 2.234, 12.027], [9.745, 3.4, 14.958], [3.483, 7.531, 14.597], [6.618, 3.836, 10.647], [1.489, 0.739, 19.302]]}, "structure_after_r2SCAN": {"cell_angstrom": [10.5, 10.5, 31.0], "elements": "O Si Si Si O O O Si O O O O O O O Si O O Si Si O O Si O O Si O O Si O Si O Si O Si O O O Si O O O O O Si Si O O O Si O O O O Si O O Si O O O O O Si O Si O Si Si Si O O O O O Hf O Hf O O Hf Hf Hf Hf Hf O O O Hf O O O O Hf O Hf O O O O O O O O O O O O O Hf O Hf Hf O Hf Hf O O O O Hf Hf O O O Hf O O Hf O Hf Hf Hf O O O Hf O O O O Hf O O O O O Ce O O O O O Ce O Ce Ce O Ce O O Ce O O O O O O Ce O Ce O Ce O O O O Ce Ce Ce", "tags": "111010100110101011000100100011101000011111101111011010101000010100111010111121111111212121222221221212221222122122211111211122211122221122122121111111111111111111111111111111111111", "positions_angstrom": [[10.503, 9.397, 12.816], [7.541, 9.041, 10.251], [3.331, 4.097, 12.712], [6.634, 8.382, 7.399], [3.432, 0.25, 14.357], [3.826, 2.789, 8.714], [8.944, 0.382, 15.869], [9.465, 2.589, 8.167], [0.504, 2.255, 7.703], [8.134, 0.02, 10.408], [1.948, 4.802, 12.177], [0.215, 10.23, 7.661], [8.701, 7.925, 10.288], [9.564, 5.928, 5.98], [6.607, 8.721, 11.518], [0.152, 10.073, 6.025], [0.373, 6.421, 10.692], [2.919, 2.504, 12.999], [8.408, 1.641, 5.73], [4.251, 2.934, 7.175], [5.741, 6.997, 7.401], [4.732, 0.062, 11.502], [5.97, 5.375, 7.322], [7.142, 5.053, 6.258], [7.482, 2.387, 14.558], [5.689, 0.572, 5.992], [8.088, 7.968, 6.856], [10.138, 7.206, 8.29], [0.794, 10.285, 11.241], [8.209, 3.786, 16.588], [0.601, 4.89, 11.208], [8.391, 1.663, 7.365], [8.756, 1.403, 10.894], [6.766, 9.087, 8.841], [2.854, 0.858, 6.038], [1.548, 0.157, 5.366], [4.211, 0.313, 5.322], [1.434, 0.742, 9.869], [10.231, 7.637, 9.852], [1.654, 1.903, 17.621], [1.969, 3.963, 16.096], [10.236, 8.355, 15.339], [5.894, 2.08, 10.203], [4.683, 4.481, 6.875], [10.514, 8.095, 13.746], [2.318, 1.032, 13.512], [6.317, 10.273, 13.694], [8.894, 2.418, 9.667], [3.076, 2.492, 6.113], [8.33, 3.645, 14.991], [0.57, 3.717, 10.216], [6.43, 4.784, 8.758], [0.584, 8.957, 10.31], [9.149, 4.119, 7.771], [1.812, 5.506, 19.636], [2.651, 0.53, 7.648], [4.507, 3.917, 11.636], [9.586, 7.378, 6.757], [9.504, 0.503, 5.332], [8.792, 3.213, 5.331], [6.974, 1.133, 5.142], [3.464, 5.029, 14.047], [6.045, 9.573, 6.486], [5.561, 9.55, 12.442], [5.433, 1.809, 7.029], [8.686, 4.574, 6.277], [10.156, 0.937, 11.584], [5.635, 5.912, 17.138], [8.652, 5.718, 12.873], [1.196, 0.878, 8.282], [0.897, 1.228, 14.219], [10.424, 8.464, 5.859], [7.14, 2.235, 20.198], [10.309, 5.833, 16.529], [10.592, 2.322, 20.162], [10.366, 8.652, 21.568], [10.512, 1.03, 23.974], [3.665, 3.498, 21.557], [5.458, 10.027, 21.585], [5.205, 7.567, 22.151], [3.363, 8.31, 17.971], [10.44, 3.637, 21.641], [3.295, 3.246, 17.466], [7.126, 8.887, 21.59], [7.012, 4.809, 25.362], [1.825, 2.86, 22.098], [5.264, 8.761, 25.727], [6.83, 7.454, 20.165], [5.264, 7.393, 24.256], [7.485, 10.086, 19.716], [3.508, 3.559, 23.776], [7.012, 6.277, 23.968], [10.516, 3.559, 23.779], [10.512, 4.808, 25.365], [3.51, 1.03, 23.971], [8.961, 1.019, 20.489], [5.259, 3.512, 25.727], [1.765, 8.758, 25.728], [1.717, 4.255, 18.614], [10.511, 6.278, 23.972], [10.627, 10.225, 20.344], [1.764, 3.511, 25.739], [1.761, 0.701, 25.789], [8.762, 0.704, 25.788], [8.75, 10.06, 21.938], [8.759, 5.956, 25.786], [7.019, 3.557, 23.779], [5.263, 0.702, 25.781], [0.596, 5.311, 20.698], [5.263, 2.143, 24.255], [7.02, 8.806, 23.773], [0.454, 7.658, 17.255], [1.762, 7.393, 24.254], [1.761, 5.954, 25.786], [8.763, 7.395, 24.254], [8.087, 10.275, 17.597], [4.244, 8.854, 16.213], [3.873, 2.619, 19.538], [9.056, 4.194, 18.889], [3.023, 0.227, 20.995], [10.512, 10.055, 25.359], [3.573, 8.972, 21.729], [5.212, 4.863, 21.912], [8.804, 2.32, 22.126], [3.514, 6.279, 23.972], [7.015, 10.058, 25.358], [10.514, 8.807, 23.772], [9.089, 1.395, 18.36], [6.926, 3.699, 21.66], [8.732, 7.512, 22.095], [1.762, 2.146, 24.263], [8.764, 2.147, 24.261], [3.511, 10.054, 25.358], [8.767, 3.513, 25.738], [4.226, 1.969, 16.397], [8.629, 4.788, 21.606], [3.511, 4.807, 25.363], [7.016, 1.029, 23.968], [1.753, 8.02, 22.072], [5.264, 5.955, 25.789], [8.766, 8.761, 25.729], [5.109, 6.372, 20.444], [3.512, 8.806, 23.771], [6.535, 4.801, 19.856], [1.814, 6.834, 18.738], [10.078, 7.664, 19.821], [7.553, 5.582, 11.76], [3.846, 1.712, 10.511], [6.904, 9.127, 16.313], [5.11, 4.366, 17.289], [3.838, 8.023, 20.029], [4.74, 6.692, 18.234], [5.225, 2.306, 22.044], [5.215, 0.295, 15.58], [3.219, 5.281, 20.458], [7.944, 7.394, 15.856], [5.274, 0.758, 19.846], [6.462, 1.084, 17.674], [1.057, 5.067, 14.644], [9.104, 7.206, 13.429], [3.951, 10.24, 18.513], [8.628, 6.186, 19.858], [1.531, 9.275, 17.959], [2.284, 7.213, 16.278], [8.998, 8.349, 17.559], [1.328, 7.142, 13.681], [7.217, 6.044, 17.538], [10.031, 4.896, 12.564], [10.421, 3.3, 17.52], [4.598, 8.369, 13.065], [9.259, 1.01, 13.957], [5.623, 6.529, 15.644], [7.02, 3.274, 18.213], [2.128, 0.183, 12.112], [8.07, 5.123, 14.323], [8.052, 2.226, 12.059], [9.936, 3.327, 14.907], [3.672, 7.405, 14.61], [6.69, 3.869, 10.645], [1.772, 0.615, 19.282]]}, "run_times": ["melt and quench of 2 cells with the learned potential PET-MAD, 64 runs (180 atoms): 2,544 to 5,465 s each on 4 vCPUs (AMD EPYC, Intel Xeon).", "r²SCAN relaxation, 127 runs (180 atoms): 558 to 12,392 s each on 16 vCPUs (AMD EPYC, Intel Xeon).", "HSE06 single point, 4 runs (180 atoms): 775 to 987 s each on 16 vCPUs (AMD EPYC, Intel Xeon)."]}